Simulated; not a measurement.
{"material": "amorphous Ge₁O₁.₄₅N₀.₃₆ on GaN", "family": "amorphous insulators on GaN and silicon carbide", "design": {"channel": "GaN", "host": "Ge", "guest": null, "share": 0.5, "nitrogen": 0.2}, "what": "one periodic stack of amorphous Ge₁O₁.₄₅N₀.₃₆ and GaN(0001), with two interfaces", "formula": "Ga120Ge44H18N138O70", "method": "Quenched from the melt with the learned potential PET-MAD, and partly relaxed in r²SCAN with the channel's inner planes held. The barriers use this stack's line-up, HSE06 edges for the channel, and dielectric-dependent PBE0 edges for the vibrating glass. The channel is two mirrored halves, whose backs are capped with hydrogen and face each other across a gap.", "check_against_measurements": {"summary": "Barriers for holes were compared with 18 photoemission values from three groups, mostly of simple oxides on GaN. A change of insulator within one group's values was 0.63 eV off, against 1.03 eV for predicting no change, but among the metal oxides alone it was hardly better than predicting no change. Barriers for electrons failed the same check (1.6 eV off, no better than no change), and oxynitrides, the interface's own dipole and the other properties are unchecked.", "properties": {"barrier for holes": {"bar": "missed, with an error in a change of 0.63 eV, where 0.5 was allowed and predicting no change gives 1.03", "least_change_taken_as_resolved": "0.65 eV"}}, "failed": {"barrier for electrons": "an error in a change of 1.63 eV, against a bar of 0.50 and 1.60 for predicting no change"}}, "known_limit": "Against 12 measured cases on GaN and SiC, ten of this method's conduction edges were within about 0.8 eV, as often high as low. MgO's was about 3 eV too low, and that of an oxide of Al and Ti 1.5 eV too high. So a change in the barrier for electrons between insulators was no better than predicting none.", "caveats": ["By our own rule, a cell is partly crystallised if its cations' strongest Bragg peak is over half a perfect crystal's. Glassy ones have 0.15 to 0.4 of it, and some lie between.", "The hybrid's gaps of these glasses can miss those of real films by about 2 eV either way. Silica's is 9.9 eV against a measured 8.9 (Afanas'ev and Stesmans, 2000), and MgO's barriers on GaN are 2.3 eV for holes and 0.1 for electrons, against a measured 1.2 and 2.8 (Supardan and colleagues, 2019)."], "quench_ps": 14.1, "partly_crystallised": false, "strongest_bragg_peak_of_the_cations": 0.225, "barriers_ev": {"electrons": null, "holes": null}, "r2scan_gap_at_one_k_point_ev": 0.09, "largest_force_left_ev_angstrom": 0.848, "structure_from_learned_potential": {"lattice_angstrom": [[9.567, 5.524, 0.0], [-9.567, 5.524, 0.0], [0.0, 0.0, 49.264]], "sites_fractional": [["Ga", 0.0038, 0.5022, 0.5667], ["Ga", 0.1709, 0.8302, 0.5683], ["Ga", 0.0035, 0.9944, 0.568], ["Ga", 0.1614, 0.33, 0.5701], ["Ga", 0.3375, 0.6675, 0.5692], ["Ga", 0.336, 0.1714, 0.5688], ["Ga", 0.4984, 0.4972, 0.5718], ["Ga", 0.6716, 0.8316, 0.5733], ["Ga", 0.5039, 0.0105, 0.5721], ["Ga", 0.6696, 0.337, 0.5677], ["Ga", 0.834, 0.6645, 0.5693], ["Ga", 0.8304, 0.1555, 0.5683], ["N", 0.1716, 0.6665, 0.5554], ["N", 0.3346, 0.0007, 0.5573], ["N", 0.1662, 0.1672, 0.5566], ["N", 0.3298, 0.4958, 0.5574], ["N", 0.5064, 0.84, 0.5591], ["N", 0.5028, 0.3366, 0.5558], ["N", 0.6667, 0.6633, 0.5576], ["N", 0.8355, 0.9911, 0.5555], ["N", 0.6704, 0.1693, 0.5561], ["N", 0.8388, 0.5033, 0.5552], ["N", 0.0032, 0.8287, 0.5562], ["N", 0.9961, 0.3303, 0.5565], ["Ga", 0.1678, 0.667, 0.5161], ["Ga", 0.3344, 0.0005, 0.5172], ["Ga", 0.1666, 0.1671, 0.5168], ["Ga", 0.3331, 0.499, 0.5174], ["Ga", 0.5023, 0.8354, 0.5182], ["Ga", 0.5004, 0.3348, 0.5167], ["Ga", 0.6662, 0.6663, 0.5177], ["Ga", 0.8328, 0.9977, 0.5166], ["Ga", 0.6669, 0.1667, 0.5168], ["Ga", 0.8338, 0.5007, 0.516], ["Ga", 0.0, 0.8325, 0.5165], ["Ga", 0.9994, 0.3323, 0.5166], ["N", 0.0, 0.5, 0.5038], ["N", 0.1667, 0.8333, 0.5038], ["N", 0.0, 0.0, 0.5038], ["N", 0.1667, 0.3333, 0.5038], ["N", 0.3333, 0.6667, 0.5038], ["N", 0.3333, 0.1667, 0.5038], ["N", 0.5, 0.5, 0.5038], ["N", 0.6667, 0.8333, 0.5038], ["N", 0.5, 0.0, 0.5038], ["N", 0.6667, 0.3333, 0.5038], ["N", 0.8333, 0.6667, 0.5038], ["N", 0.8333, 0.1667, 0.5038], ["Ga", 0.0, 0.5, 0.4641], ["Ga", 0.1667, 0.8333, 0.4641], ["Ga", 0.0, 0.0, 0.4641], ["Ga", 0.1667, 0.3333, 0.4641], ["Ga", 0.3333, 0.6667, 0.4641], ["Ga", 0.3333, 0.1667, 0.4641], ["Ga", 0.5, 0.5, 0.4641], ["Ga", 0.6667, 0.8333, 0.4641], ["Ga", 0.5, 0.0, 0.4641], ["Ga", 0.6667, 0.3333, 0.4641], ["Ga", 0.8333, 0.6667, 0.4641], ["Ga", 0.8333, 0.1667, 0.4641], ["N", 0.1667, 0.6667, 0.4511], ["N", 0.3333, 1.0, 0.4511], ["N", 0.1667, 0.1667, 0.4511], ["N", 0.3333, 0.5, 0.4511], ["N", 0.5, 0.8333, 0.4511], ["N", 0.5, 0.3333, 0.4511], ["N", 0.6667, 0.6667, 0.4511], ["N", 0.8333, 1.0, 0.4511], ["N", 0.6667, 0.1667, 0.4511], ["N", 0.8333, 0.5, 0.4511], ["N", 0.0, 0.8333, 0.4511], ["N", 1.0, 0.3333, 0.4511], ["Ga", 0.1667, 0.6667, 0.4114], ["Ga", 0.3333, 1.0, 0.4114], ["Ga", 0.1667, 0.1667, 0.4114], ["Ga", 0.3333, 0.5, 0.4114], ["Ga", 0.5, 0.8333, 0.4114], ["Ga", 0.5, 0.3333, 0.4114], ["Ga", 0.6667, 0.6667, 0.4114], ["Ga", 0.8333, 1.0, 0.4114], ["Ga", 0.6667, 0.1667, 0.4114], ["Ga", 0.8333, 0.5, 0.4114], ["Ga", 0.0, 0.8333, 0.4114], ["Ga", 1.0, 0.3333, 0.4114], ["N", 0.0, 0.5, 0.3984], ["N", 0.1667, 0.8333, 0.3984], ["N", 0.0, 0.0, 0.3984], ["N", 0.1667, 0.3333, 0.3984], ["N", 0.3333, 0.6667, 0.3984], ["N", 0.3333, 0.1667, 0.3984], ["N", 0.5, 0.5, 0.3984], ["N", 0.6667, 0.8333, 0.3984], ["N", 0.5, 0.0, 0.3984], ["N", 0.6667, 0.3333, 0.3984], ["N", 0.8333, 0.6667, 0.3984], ["N", 0.8333, 0.1667, 0.3984], ["Ga", 0.0, 0.5, 0.3587], ["Ga", 0.1667, 0.8333, 0.3587], ["Ga", 0.0, 0.0, 0.3587], ["Ga", 0.1667, 0.3333, 0.3587], ["Ga", 0.3333, 0.6667, 0.3587], ["Ga", 0.3333, 0.1667, 0.3587], ["Ga", 0.5, 0.5, 0.3587], ["Ga", 0.6667, 0.8333, 0.3587], ["Ga", 0.5, 0.0, 0.3587], ["Ga", 0.6667, 0.3333, 0.3587], ["Ga", 0.8333, 0.6667, 0.3587], ["Ga", 0.8333, 0.1667, 0.3587], ["N", 0.1667, 0.6667, 0.3457], ["N", 0.3333, 1.0, 0.3457], ["N", 0.1667, 0.1667, 0.3457], ["N", 0.3333, 0.5, 0.3457], ["N", 0.5, 0.8333, 0.3457], ["N", 0.5, 0.3333, 0.3457], ["N", 0.6667, 0.6667, 0.3457], ["N", 0.8333, 1.0, 0.3457], ["N", 0.6667, 0.1667, 0.3457], ["N", 0.8333, 0.5, 0.3457], ["N", 0.0, 0.8333, 0.3457], ["N", 1.0, 0.3333, 0.3457], ["H", 0.3333, 1.0, 0.325], ["H", 0.1667, 0.1667, 0.325], ["H", 0.3333, 0.5, 0.325], ["H", 0.5, 0.8333, 0.325], ["H", 0.6667, 0.6667, 0.325], ["H", 0.6667, 0.1667, 0.325], ["H", 0.8333, 0.5, 0.325], ["H", 0.0, 0.8333, 0.325], ["H", 1.0, 0.3333, 0.325], ["Ga", 0.9988, 0.4978, 0.0009], ["Ga", 0.1631, 0.8316, 0.0061], ["Ga", 0.0005, 0.002, 0.0014], ["Ga", 0.167, 0.3342, 0.0006], ["Ga", 0.3362, 0.6709, 0.9984], ["Ga", 0.3351, 0.1697, 0.001], ["Ga", 0.4999, 0.5007, 0.9993], ["Ga", 0.6678, 0.8353, 0.0005], ["Ga", 0.5039, 0.0017, 0.0006], ["Ga", 0.6716, 0.3346, 0.9995], ["Ga", 0.8363, 0.6667, 0.999], ["Ga", 0.8354, 0.1663, 0.0044], ["N", 0.1677, 0.6666, 0.0123], ["N", 0.3335, 0.0006, 0.0119], ["N", 0.1699, 0.1669, 0.0135], ["N", 0.3345, 0.505, 0.0124], ["N", 0.4996, 0.8346, 0.0129], ["N", 0.5033, 0.3335, 0.0123], ["N", 0.6685, 0.6667, 0.0115], ["N", 0.8336, 0.9988, 0.015], ["N", 0.6656, 0.1661, 0.0137], ["N", 0.8337, 0.5005, 0.0134], ["N", 0.9995, 0.8346, 0.0139], ["N", 0.0031, 0.3337, 0.0146], ["Ga", 0.1671, 0.6648, 0.0531], ["Ga", 0.3347, 0.0015, 0.0534], ["Ga", 0.1669, 0.1669, 0.053], ["Ga", 0.3338, 0.5009, 0.0523], ["Ga", 0.5, 0.8331, 0.0526], ["Ga", 0.5013, 0.3341, 0.0525], ["Ga", 0.6671, 0.6665, 0.0521], ["Ga", 0.8331, 0.9993, 0.0538], ["Ga", 0.6664, 0.1671, 0.0533], ["Ga", 0.8331, 0.5, 0.0527], ["Ga", 0.9981, 0.8332, 0.0537], ["Ga", 0.0012, 0.3336, 0.0536], ["N", 0.0, 0.5, 0.0657], ["N", 0.1667, 0.8333, 0.0657], ["N", 0.0, 0.0, 0.0657], ["N", 0.1667, 0.3333, 0.0657], ["N", 0.3333, 0.6667, 0.0657], ["N", 0.3333, 0.1667, 0.0657], ["N", 0.5, 0.5, 0.0657], ["N", 0.6667, 0.8333, 0.0657], ["N", 0.5, 0.0, 0.0657], ["N", 0.6667, 0.3333, 0.0657], ["N", 0.8333, 0.6667, 0.0657], ["N", 0.8333, 0.1667, 0.0657], ["Ga", 0.0, 0.5, 0.1054], ["Ga", 0.1667, 0.8333, 0.1054], ["Ga", 0.0, 0.0, 0.1054], ["Ga", 0.1667, 0.3333, 0.1054], ["Ga", 0.3333, 0.6667, 0.1054], ["Ga", 0.3333, 0.1667, 0.1054], ["Ga", 0.5, 0.5, 0.1054], ["Ga", 0.6667, 0.8333, 0.1054], ["Ga", 0.5, 0.0, 0.1054], ["Ga", 0.6667, 0.3333, 0.1054], ["Ga", 0.8333, 0.6667, 0.1054], ["Ga", 0.8333, 0.1667, 0.1054], ["N", 0.1667, 0.6667, 0.1184], ["N", 0.3333, 1.0, 0.1184], ["N", 0.1667, 0.1667, 0.1184], ["N", 0.3333, 0.5, 0.1184], ["N", 0.5, 0.8333, 0.1184], ["N", 0.5, 0.3333, 0.1184], ["N", 0.6667, 0.6667, 0.1184], ["N", 0.8333, 1.0, 0.1184], ["N", 0.6667, 0.1667, 0.1184], ["N", 0.8333, 0.5, 0.1184], ["N", 0.0, 0.8333, 0.1184], ["N", 1.0, 0.3333, 0.1184], ["Ga", 0.1667, 0.6667, 0.1582], ["Ga", 0.3333, 1.0, 0.1582], ["Ga", 0.1667, 0.1667, 0.1582], ["Ga", 0.3333, 0.5, 0.1582], ["Ga", 0.5, 0.8333, 0.1582], ["Ga", 0.5, 0.3333, 0.1582], ["Ga", 0.6667, 0.6667, 0.1582], ["Ga", 0.8333, 1.0, 0.1582], ["Ga", 0.6667, 0.1667, 0.1582], ["Ga", 0.8333, 0.5, 0.1582], ["Ga", 0.0, 0.8333, 0.1582], ["Ga", 1.0, 0.3333, 0.1582], ["N", 0.0, 0.5, 0.1712], ["N", 0.1667, 0.8333, 0.1712], ["N", 0.0, 0.0, 0.1712], ["N", 0.1667, 0.3333, 0.1712], ["N", 0.3333, 0.6667, 0.1712], ["N", 0.3333, 0.1667, 0.1712], ["N", 0.5, 0.5, 0.1712], ["N", 0.6667, 0.8333, 0.1712], ["N", 0.5, 0.0, 0.1712], ["N", 0.6667, 0.3333, 0.1712], ["N", 0.8333, 0.6667, 0.1712], ["N", 0.8333, 0.1667, 0.1712], ["Ga", 0.0, 0.5, 0.2109], ["Ga", 0.1667, 0.8333, 0.2109], ["Ga", 0.0, 0.0, 0.2109], ["Ga", 0.1667, 0.3333, 0.2109], ["Ga", 0.3333, 0.6667, 0.2109], ["Ga", 0.3333, 0.1667, 0.2109], ["Ga", 0.5, 0.5, 0.2109], ["Ga", 0.6667, 0.8333, 0.2109], ["Ga", 0.5, 0.0, 0.2109], ["Ga", 0.6667, 0.3333, 0.2109], ["Ga", 0.8333, 0.6667, 0.2109], ["Ga", 0.8333, 0.1667, 0.2109], ["N", 0.1667, 0.6667, 0.2239], ["N", 0.3333, 1.0, 0.2239], ["N", 0.1667, 0.1667, 0.2239], ["N", 0.3333, 0.5, 0.2239], ["N", 0.5, 0.8333, 0.2239], ["N", 0.5, 0.3333, 0.2239], ["N", 0.6667, 0.6667, 0.2239], ["N", 0.8333, 1.0, 0.2239], ["N", 0.6667, 0.1667, 0.2239], ["N", 0.8333, 0.5, 0.2239], ["N", 0.0, 0.8333, 0.2239], ["N", 1.0, 0.3333, 0.2239], ["H", 0.3333, 1.0, 0.2446], ["H", 0.1667, 0.1667, 0.2446], ["H", 0.3333, 0.5, 0.2446], ["H", 0.5, 0.8333, 0.2446], ["H", 0.6667, 0.6667, 0.2446], ["H", 0.6667, 0.1667, 0.2446], ["H", 0.8333, 0.5, 0.2446], ["H", 0.0, 0.8333, 0.2446], ["H", 1.0, 0.3333, 0.2446], ["N", 0.5064, 0.7037, 0.659], ["O", 0.224, 0.7841, 0.8284], ["N", 0.0094, 0.9786, 0.6074], ["O", 0.2021, 0.9692, 0.8745], ["Ge", 0.8359, 0.0058, 0.9528], ["O", 0.0397, 0.8222, 0.6564], ["O", 0.4836, 0.0065, 0.9614], ["O", 0.4015, 0.3999, 0.7308], ["N", 0.1449, 0.3217, 0.7641], ["O", 0.6662, 0.5411, 0.8732], ["O", 0.4822, 0.4784, 0.9623], ["Ge", 0.0775, 0.3431, 0.8539], ["Ge", 0.6668, 0.53, 0.8375], ["O", 0.4601, 0.6142, 0.9008], ["Ge", 0.4337, 0.1582, 0.6272], ["N", 0.2594, 0.9277, 0.7034], ["Ge", 0.3304, 0.3455, 0.9487], ["Ge", 0.9543, 0.0932, 0.6204], ["O", 0.1611, 0.6011, 0.7795], ["Ge", 0.8487, 0.3267, 0.9516], ["O", 0.5521, 0.2742, 0.6518], ["Ge", 0.5662, 0.6458, 0.6296], ["O", 0.3527, 0.1874, 0.9589], ["O", 0.8394, 0.1652, 0.9659], ["Ge", 0.033, 0.5319, 0.8965], ["O", 0.3513, 0.2117, 0.6046], ["O", 0.513, 0.1519, 0.9106], ["O", 0.4695, 0.5057, 0.6082], ["O", 0.3433, 0.25, 0.7873], ["O", 0.8176, 0.3725, 0.7676], ["O", 0.6545, 0.4866, 0.7563], ["O", 0.2909, 0.0531, 0.6478], ["O", 0.8733, 0.6696, 0.6085], ["O", 0.2163, 0.8884, 0.7754], ["O", 0.9899, 0.8285, 0.9132], ["O", 0.1647, 0.5082, 0.9126], ["O", 0.4173, 0.7894, 0.7902], ["Ge", 0.5834, 0.9232, 0.7948], ["Ge", 0.1757, 0.4569, 0.7905], ["O", 0.041, 0.238, 0.885], ["O", 0.6987, 0.8107, 0.8763], ["Ge", 0.8358, 0.5495, 0.7668], ["O", 0.6476, 0.5865, 0.6536], ["O", 0.6365, 0.4193, 0.6998], ["Ge", 0.8746, 0.1661, 0.8992], ["N", 0.0418, 0.042, 0.7899], ["N", 0.9668, 0.4229, 0.8655], ["O", 0.105, 0.1024, 0.7012], ["O", 0.0126, 0.5272, 0.6062], ["Ge", 0.2899, 0.2918, 0.7547], ["Ge", 0.6291, 0.6495, 0.8936], ["O", 0.3447, 0.6997, 0.9607], ["O", 0.3073, 0.3397, 0.9137], ["N", 0.7458, 0.2528, 0.8241], ["O", 0.6753, 0.8731, 0.9641], ["Ge", 0.8734, 0.672, 0.9301], ["Ge", 0.873, 0.4307, 0.8362], ["Ge", 0.8453, 0.4882, 0.621], ["Ge", 0.7505, 0.1126, 0.842], ["Ge", 0.9267, 0.9852, 0.7103], ["Ge", 0.54, 0.0331, 0.8898], ["Ge", 0.5866, 0.4949, 0.725], ["O", 0.6749, 0.7915, 0.6097], ["O", 0.842, 0.0211, 0.9181], ["O", 0.9977, 0.465, 0.9648], ["Ge", 0.6174, 0.7681, 0.6905], ["O", 0.6915, 0.397, 0.6033], ["N", 0.6696, 0.9383, 0.8265], ["N", 0.7967, 0.0769, 0.6045], ["O", 0.0632, 0.4084, 0.8189], ["O", 0.5955, 0.0722, 0.7807], ["Ge", 0.1947, 0.6653, 0.6267], ["O", 0.1814, 0.236, 0.8351], ["O", 0.2326, 0.1066, 0.7491], ["N", 0.7862, 0.9306, 0.6874], ["N", 0.529, 0.0847, 0.6088], ["N", 0.2836, 0.7914, 0.6543], ["Ge", 0.0247, 0.0742, 0.8256], ["Ge", 0.345, 0.3446, 0.8177], ["Ge", 0.2491, 0.7705, 0.7934], ["O", 0.4532, 0.9993, 0.8579], ["O", 0.9808, 0.1841, 0.6519], ["O", 0.1302, 0.5079, 0.6486], ["Ge", 0.2897, 0.4742, 0.8975], ["O", 0.6174, 0.0184, 0.6556], ["Ge", 0.1498, 0.8535, 0.9024], ["O", 0.3394, 0.4882, 0.8036], ["O", 0.8653, 0.152, 0.7874], ["O", 0.8721, 0.3001, 0.9178], ["O", 0.6231, 0.6624, 0.7169], ["Ge", 0.6931, 0.0511, 0.6943], ["O", 0.978, 0.9973, 0.9648], ["O", 0.9038, 0.5408, 0.9164], ["O", 0.8938, 0.072, 0.7378], ["O", 0.8346, 0.5066, 0.656], ["O", 0.4958, 0.3797, 0.8338], ["N", 0.7283, 0.7743, 0.7729], ["Ge", 0.0173, 0.8327, 0.6217], ["O", 0.4968, 0.8857, 0.9108], ["Ge", 0.7378, 0.8302, 0.842], ["N", 0.2665, 0.9055, 0.9322], ["Ge", 0.1573, 0.9891, 0.7172], ["O", 0.1407, 0.7087, 0.8863], ["Ge", 0.455, 0.834, 0.665], ["O", 0.6539, 0.6734, 0.8243], ["N", 0.7186, 0.1055, 0.8777], ["Ge", 0.2811, 0.9436, 0.846], ["Ge", 0.6563, 0.4422, 0.6643], ["O", 0.979, 0.8756, 0.7278], ["N", 0.525, 0.8671, 0.6997], ["O", 0.8388, 0.3046, 0.6317], ["O", 0.3204, 0.6672, 0.6062], ["Ge", 0.3913, 0.8398, 0.9402], ["Ge", 0.2204, 0.9034, 0.6681], ["O", 0.2568, 0.4599, 0.8623], ["Ge", 0.2087, 0.0389, 0.7857], ["N", 0.8214, 0.5446, 0.8225], ["Ge", 0.0199, 0.3445, 0.6355], ["O", 0.0846, 0.2834, 0.607], ["O", 0.6934, 0.3163, 0.9625], ["O", 0.2549, 0.0462, 0.8215], ["O", 0.1556, 0.8071, 0.6072], ["N", 0.6798, 0.8396, 0.7703], ["O", 0.7093, 0.654, 0.9243], ["O", 0.9334, 0.1593, 0.8393], ["Ge", 0.989, 0.1444, 0.7668], ["O", 0.9242, 0.9114, 0.841], ["Ge", 0.7581, 0.2288, 0.7874], ["O", 0.1781, 0.3141, 0.9641], ["Ge", 0.4059, 0.0863, 0.9395], ["Ge", 0.6887, 0.1185, 0.6254], ["O", 0.9, 0.6786, 0.9646]]}, "structure_after_r2scan": {"lattice_angstrom": [[9.567, 5.524, 0.0], [-9.567, 5.524, 0.0], [0.0, 0.0, 49.264]], "sites_fractional": [["Ga", 0.001, 0.502, 0.5671], ["Ga", 0.1679, 0.8299, 0.5684], ["Ga", 0.0006, 0.9945, 0.5683], ["Ga", 0.1592, 0.3299, 0.5703], ["Ga", 0.3346, 0.667, 0.5694], ["Ga", 0.3339, 0.1717, 0.5686], ["Ga", 0.496, 0.4973, 0.5716], ["Ga", 0.6689, 0.8313, 0.5732], ["Ga", 0.5012, 0.0103, 0.5722], ["Ga", 0.6668, 0.337, 0.5678], ["Ga", 0.8313, 0.664, 0.5695], ["Ga", 0.8272, 0.1555, 0.5688], ["N", 0.1687, 0.6662, 0.5555], ["N", 0.3319, 0.0004, 0.5572], ["N", 0.1637, 0.1671, 0.5565], ["N", 0.3271, 0.4959, 0.5571], ["N", 0.5038, 0.8395, 0.559], ["N", 0.5007, 0.3369, 0.5556], ["N", 0.665, 0.6634, 0.5574], ["N", 0.8333, 0.992, 0.5557], ["N", 0.6681, 0.1694, 0.5562], ["N", 0.8368, 0.5035, 0.5553], ["N", 0.0006, 0.8289, 0.5563], ["N", 0.9938, 0.3303, 0.5567], ["Ga", 0.1674, 0.6668, 0.5163], ["Ga", 0.3341, 0.0004, 0.5172], ["Ga", 0.1663, 0.1672, 0.5169], ["Ga", 0.3326, 0.499, 0.5174], ["Ga", 0.5019, 0.8353, 0.5184], ["Ga", 0.5004, 0.3349, 0.5167], ["Ga", 0.6661, 0.6663, 0.5178], ["Ga", 0.8326, 0.9979, 0.5168], ["Ga", 0.6668, 0.1669, 0.5169], ["Ga", 0.8337, 0.5009, 0.5162], ["Ga", 0.9997, 0.8325, 0.5167], ["Ga", 0.9992, 0.3325, 0.5169], ["N", 0.0, 0.5, 0.5038], ["N", 0.1667, 0.8333, 0.5038], ["N", 0.0, 0.0, 0.5038], ["N", 0.1667, 0.3333, 0.5038], ["N", 0.3333, 0.6667, 0.5038], ["N", 0.3333, 0.1667, 0.5038], ["N", 0.5, 0.5, 0.5038], ["N", 0.6667, 0.8333, 0.5038], ["N", 0.5, 0.0, 0.5038], ["N", 0.6667, 0.3333, 0.5038], ["N", 0.8333, 0.6667, 0.5038], ["N", 0.8333, 0.1667, 0.5038], ["Ga", 0.0, 0.5, 0.4641], ["Ga", 0.1667, 0.8333, 0.4641], ["Ga", 0.0, 0.0, 0.4641], ["Ga", 0.1667, 0.3333, 0.4641], ["Ga", 0.3333, 0.6667, 0.4641], ["Ga", 0.3333, 0.1667, 0.4641], ["Ga", 0.5, 0.5, 0.4641], ["Ga", 0.6667, 0.8333, 0.4641], ["Ga", 0.5, 0.0, 0.4641], ["Ga", 0.6667, 0.3333, 0.4641], ["Ga", 0.8333, 0.6667, 0.4641], ["Ga", 0.8333, 0.1667, 0.4641], ["N", 0.1667, 0.6667, 0.4511], ["N", 0.3333, 1.0, 0.4511], ["N", 0.1667, 0.1667, 0.4511], ["N", 0.3333, 0.5, 0.4511], ["N", 0.5, 0.8333, 0.4511], ["N", 0.5, 0.3333, 0.4511], ["N", 0.6667, 0.6667, 0.4511], ["N", 0.8333, 1.0, 0.4511], ["N", 0.6667, 0.1667, 0.4511], ["N", 0.8333, 0.5, 0.4511], ["N", 0.0, 0.8333, 0.4511], ["N", 1.0, 0.3333, 0.4511], ["Ga", 0.1667, 0.6667, 0.4114], ["Ga", 0.3333, 1.0, 0.4114], ["Ga", 0.1667, 0.1667, 0.4114], ["Ga", 0.3333, 0.5, 0.4114], ["Ga", 0.5, 0.8333, 0.4114], ["Ga", 0.5, 0.3333, 0.4114], ["Ga", 0.6667, 0.6667, 0.4114], ["Ga", 0.8333, 1.0, 0.4114], ["Ga", 0.6667, 0.1667, 0.4114], ["Ga", 0.8333, 0.5, 0.4114], ["Ga", 0.0, 0.8333, 0.4114], ["Ga", 1.0, 0.3333, 0.4114], ["N", 0.0, 0.5, 0.3984], ["N", 0.1667, 0.8333, 0.3984], ["N", 0.0, 0.0, 0.3984], ["N", 0.1667, 0.3333, 0.3984], ["N", 0.3333, 0.6667, 0.3984], ["N", 0.3333, 0.1667, 0.3984], ["N", 0.5, 0.5, 0.3984], ["N", 0.6667, 0.8333, 0.3984], ["N", 0.5, 0.0, 0.3984], ["N", 0.6667, 0.3333, 0.3984], ["N", 0.8333, 0.6667, 0.3984], ["N", 0.8333, 0.1667, 0.3984], ["Ga", 0.0, 0.5, 0.3587], ["Ga", 0.1667, 0.8333, 0.3587], ["Ga", 0.0, 0.0, 0.3587], ["Ga", 0.1667, 0.3333, 0.3587], ["Ga", 0.3333, 0.6667, 0.3587], ["Ga", 0.3333, 0.1667, 0.3587], ["Ga", 0.5, 0.5, 0.3587], ["Ga", 0.6667, 0.8333, 0.3587], ["Ga", 0.5, 0.0, 0.3587], ["Ga", 0.6667, 0.3333, 0.3587], ["Ga", 0.8333, 0.6667, 0.3587], ["Ga", 0.8333, 0.1667, 0.3587], ["N", 0.1667, 0.6667, 0.3457], ["N", 0.3333, 1.0, 0.3457], ["N", 0.1667, 0.1667, 0.3457], ["N", 0.3333, 0.5, 0.3457], ["N", 0.5, 0.8333, 0.3457], ["N", 0.5, 0.3333, 0.3457], ["N", 0.6667, 0.6667, 0.3457], ["N", 0.8333, 1.0, 0.3457], ["N", 0.6667, 0.1667, 0.3457], ["N", 0.8333, 0.5, 0.3457], ["N", 0.0, 0.8333, 0.3457], ["N", 1.0, 0.3333, 0.3457], ["H", 0.3333, 1.0, 0.325], ["H", 0.1667, 0.1667, 0.325], ["H", 0.3333, 0.5, 0.325], ["H", 0.5, 0.8333, 0.325], ["H", 0.6667, 0.6667, 0.325], ["H", 0.6667, 0.1667, 0.325], ["H", 0.8333, 0.5, 0.325], ["H", 0.0, 0.8333, 0.325], ["H", 1.0, 0.3333, 0.325], ["Ga", 0.9971, 0.4986, 0.0005], ["Ga", 0.1619, 0.8329, 0.0031], ["Ga", 0.9988, 0.0026, 0.0007], ["Ga", 0.1651, 0.3353, 0.0006], ["Ga", 0.3341, 0.6719, 0.9979], ["Ga", 0.3331, 0.1704, 0.0004], ["Ga", 0.4978, 0.5014, 0.9989], ["Ga", 0.6662, 0.8362, 0.0002], ["Ga", 0.5016, 0.0025, 0.9998], ["Ga", 0.6691, 0.3352, 0.9994], ["Ga", 0.8342, 0.6672, 0.999], ["Ga", 0.8336, 0.1669, 0.0039], ["N", 0.1657, 0.6674, 0.0121], ["N", 0.3324, 0.002, 0.0119], ["N", 0.1681, 0.1677, 0.0133], ["N", 0.3332, 0.5061, 0.0124], ["N", 0.4982, 0.8357, 0.0126], ["N", 0.5013, 0.3345, 0.0122], ["N", 0.6662, 0.6673, 0.0115], ["N", 0.8324, 0.9998, 0.0148], ["N", 0.6641, 0.1664, 0.0136], ["N", 0.832, 0.5012, 0.0134], ["N", 0.9985, 0.8355, 0.0134], ["N", 0.001, 0.3342, 0.0145], ["Ga", 0.1669, 0.6657, 0.0527], ["Ga", 0.3339, 0.001, 0.0529], ["Ga", 0.1667, 0.1668, 0.0529], ["Ga", 0.3335, 0.5013, 0.0522], ["Ga", 0.4997, 0.8334, 0.0524], ["Ga", 0.5009, 0.3341, 0.0523], ["Ga", 0.6667, 0.6666, 0.0519], ["Ga", 0.8331, 0.9995, 0.0536], ["Ga", 0.6659, 0.1668, 0.0531], ["Ga", 0.833, 0.5001, 0.0526], ["Ga", 0.9988, 0.8334, 0.0531], ["Ga", 0.0009, 0.3338, 0.0535], ["N", 0.0, 0.5, 0.0657], ["N", 0.1667, 0.8333, 0.0657], ["N", 0.0, 0.0, 0.0657], ["N", 0.1667, 0.3333, 0.0657], ["N", 0.3333, 0.6667, 0.0657], ["N", 0.3333, 0.1667, 0.0657], ["N", 0.5, 0.5, 0.0657], ["N", 0.6667, 0.8333, 0.0657], ["N", 0.5, 0.0, 0.0657], ["N", 0.6667, 0.3333, 0.0657], ["N", 0.8333, 0.6667, 0.0657], ["N", 0.8333, 0.1667, 0.0657], ["Ga", 0.0, 0.5, 0.1054], ["Ga", 0.1667, 0.8333, 0.1054], ["Ga", 0.0, 0.0, 0.1054], ["Ga", 0.1667, 0.3333, 0.1054], ["Ga", 0.3333, 0.6667, 0.1054], ["Ga", 0.3333, 0.1667, 0.1054], ["Ga", 0.5, 0.5, 0.1054], ["Ga", 0.6667, 0.8333, 0.1054], ["Ga", 0.5, 0.0, 0.1054], ["Ga", 0.6667, 0.3333, 0.1054], ["Ga", 0.8333, 0.6667, 0.1054], ["Ga", 0.8333, 0.1667, 0.1054], ["N", 0.1667, 0.6667, 0.1184], ["N", 0.3333, 1.0, 0.1184], ["N", 0.1667, 0.1667, 0.1184], ["N", 0.3333, 0.5, 0.1184], ["N", 0.5, 0.8333, 0.1184], ["N", 0.5, 0.3333, 0.1184], ["N", 0.6667, 0.6667, 0.1184], ["N", 0.8333, 1.0, 0.1184], ["N", 0.6667, 0.1667, 0.1184], ["N", 0.8333, 0.5, 0.1184], ["N", 0.0, 0.8333, 0.1184], ["N", 1.0, 0.3333, 0.1184], ["Ga", 0.1667, 0.6667, 0.1582], ["Ga", 0.3333, 1.0, 0.1582], ["Ga", 0.1667, 0.1667, 0.1582], ["Ga", 0.3333, 0.5, 0.1582], ["Ga", 0.5, 0.8333, 0.1582], ["Ga", 0.5, 0.3333, 0.1582], ["Ga", 0.6667, 0.6667, 0.1582], ["Ga", 0.8333, 1.0, 0.1582], ["Ga", 0.6667, 0.1667, 0.1582], ["Ga", 0.8333, 0.5, 0.1582], ["Ga", 0.0, 0.8333, 0.1582], ["Ga", 1.0, 0.3333, 0.1582], ["N", 0.0, 0.5, 0.1712], ["N", 0.1667, 0.8333, 0.1712], ["N", 0.0, 0.0, 0.1712], ["N", 0.1667, 0.3333, 0.1712], ["N", 0.3333, 0.6667, 0.1712], ["N", 0.3333, 0.1667, 0.1712], ["N", 0.5, 0.5, 0.1712], ["N", 0.6667, 0.8333, 0.1712], ["N", 0.5, 0.0, 0.1712], ["N", 0.6667, 0.3333, 0.1712], ["N", 0.8333, 0.6667, 0.1712], ["N", 0.8333, 0.1667, 0.1712], ["Ga", 0.0, 0.5, 0.2109], ["Ga", 0.1667, 0.8333, 0.2109], ["Ga", 0.0, 0.0, 0.2109], ["Ga", 0.1667, 0.3333, 0.2109], ["Ga", 0.3333, 0.6667, 0.2109], ["Ga", 0.3333, 0.1667, 0.2109], ["Ga", 0.5, 0.5, 0.2109], ["Ga", 0.6667, 0.8333, 0.2109], ["Ga", 0.5, 0.0, 0.2109], ["Ga", 0.6667, 0.3333, 0.2109], ["Ga", 0.8333, 0.6667, 0.2109], ["Ga", 0.8333, 0.1667, 0.2109], ["N", 0.1667, 0.6667, 0.2239], ["N", 0.3333, 1.0, 0.2239], ["N", 0.1667, 0.1667, 0.2239], ["N", 0.3333, 0.5, 0.2239], ["N", 0.5, 0.8333, 0.2239], ["N", 0.5, 0.3333, 0.2239], ["N", 0.6667, 0.6667, 0.2239], ["N", 0.8333, 1.0, 0.2239], ["N", 0.6667, 0.1667, 0.2239], ["N", 0.8333, 0.5, 0.2239], ["N", 0.0, 0.8333, 0.2239], ["N", 1.0, 0.3333, 0.2239], ["H", 0.3333, 1.0, 0.2446], ["H", 0.1667, 0.1667, 0.2446], ["H", 0.3333, 0.5, 0.2446], ["H", 0.5, 0.8333, 0.2446], ["H", 0.6667, 0.6667, 0.2446], ["H", 0.6667, 0.1667, 0.2446], ["H", 0.8333, 0.5, 0.2446], ["H", 0.0, 0.8333, 0.2446], ["H", 1.0, 0.3333, 0.2446], ["N", 0.5042, 0.7087, 0.6583], ["O", 0.1938, 0.7895, 0.8286], ["N", 0.0031, 0.9782, 0.6076], ["O", 0.1882, 0.9747, 0.8749], ["Ge", 0.8326, 0.0081, 0.952], ["O", 0.0326, 0.8182, 0.6565], ["O", 0.476, 0.0067, 0.961], ["O", 0.3931, 0.4104, 0.7312], ["N", 0.1317, 0.3327, 0.7638], ["O", 0.6556, 0.5417, 0.873], ["O", 0.4766, 0.4795, 0.9621], ["Ge", 0.0634, 0.3424, 0.8535], ["Ge", 0.655, 0.5317, 0.837], ["O", 0.4486, 0.6126, 0.9009], ["Ge", 0.4265, 0.156, 0.627], ["N", 0.2605, 0.9398, 0.7029], ["Ge", 0.3238, 0.3479, 0.9483], ["Ge", 0.949, 0.0936, 0.6208], ["O", 0.1377, 0.6067, 0.7801], ["Ge", 0.8411, 0.3271, 0.9511], ["O", 0.5465, 0.2695, 0.6515], ["Ge", 0.5579, 0.6441, 0.6293], ["O", 0.3455, 0.1896, 0.959], ["O", 0.8352, 0.1667, 0.9656], ["Ge", 0.0232, 0.5355, 0.8958], ["O", 0.3492, 0.2144, 0.6041], ["O", 0.5021, 0.1532, 0.9104], ["O", 0.4595, 0.5073, 0.6073], ["O", 0.3283, 0.2595, 0.7873], ["O", 0.8146, 0.3855, 0.7696], ["O", 0.6439, 0.4873, 0.7569], ["O", 0.2774, 0.049, 0.646], ["O", 0.8688, 0.6702, 0.6087], ["O", 0.1971, 0.8963, 0.775], ["O", 0.9774, 0.8292, 0.9134], ["O", 0.1529, 0.5096, 0.9125], ["O", 0.3949, 0.7998, 0.7921], ["Ge", 0.5753, 0.9231, 0.7883], ["Ge", 0.1598, 0.4666, 0.7902], ["O", 0.0264, 0.2372, 0.8846], ["O", 0.685, 0.8114, 0.8756], ["Ge", 0.8242, 0.5579, 0.7708], ["O", 0.6342, 0.5774, 0.6527], ["O", 0.6171, 0.4077, 0.6999], ["Ge", 0.859, 0.1645, 0.8981], ["N", 0.0307, 0.055, 0.7895], ["N", 0.9565, 0.4268, 0.8654], ["O", 0.1015, 0.1067, 0.6989], ["O", 0.0061, 0.5275, 0.6064], ["Ge", 0.2769, 0.3026, 0.7548], ["Ge", 0.6185, 0.6522, 0.8927], ["O", 0.3401, 0.7018, 0.9605], ["O", 0.2952, 0.3398, 0.9136], ["N", 0.7334, 0.2575, 0.8242], ["O", 0.6741, 0.8746, 0.9639], ["Ge", 0.8609, 0.6716, 0.9296], ["Ge", 0.8678, 0.4331, 0.8348], ["Ge", 0.8377, 0.4884, 0.6216], ["Ge", 0.7301, 0.1094, 0.8403], ["Ge", 0.9248, 0.9931, 0.7096], ["Ge", 0.5268, 0.0338, 0.8889], ["Ge", 0.5785, 0.493, 0.7254], ["O", 0.6711, 0.7883, 0.6093], ["O", 0.8323, 0.0216, 0.9174], ["O", 0.9898, 0.4651, 0.9644], ["Ge", 0.6127, 0.77, 0.6903], ["O", 0.6863, 0.3995, 0.6029], ["N", 0.6496, 0.9387, 0.8256], ["N", 0.7906, 0.0764, 0.605], ["O", 0.0459, 0.4159, 0.8191], ["O", 0.5682, 0.0836, 0.7823], ["Ge", 0.1889, 0.6664, 0.6269], ["O", 0.1643, 0.2421, 0.8351], ["O", 0.2222, 0.1178, 0.7486], ["N", 0.7791, 0.9361, 0.688], ["N", 0.5244, 0.0853, 0.6085], ["N", 0.2781, 0.7936, 0.6541], ["Ge", 0.0075, 0.0761, 0.8253], ["Ge", 0.3297, 0.3519, 0.8181], ["Ge", 0.2305, 0.7788, 0.7937], ["O", 0.4362, 0.0019, 0.8577], ["O", 0.9756, 0.1855, 0.6521], ["O", 0.1251, 0.5086, 0.6485], ["Ge", 0.2772, 0.475, 0.8973], ["O", 0.6084, 0.022, 0.6564], ["Ge", 0.1383, 0.8574, 0.9023], ["O", 0.3211, 0.4943, 0.8042], ["O", 0.8444, 0.1583, 0.7855], ["O", 0.8566, 0.297, 0.9174], ["O", 0.6261, 0.6581, 0.7137], ["Ge", 0.6829, 0.0499, 0.6956], ["O", 0.9769, 0.0041, 0.9642], ["O", 0.8946, 0.5414, 0.9167], ["O", 0.8984, 0.0893, 0.7359], ["O", 0.8247, 0.5047, 0.6565], ["O", 0.4817, 0.3831, 0.8332], ["N", 0.7567, 0.7902, 0.7698], ["Ge", 0.0128, 0.8335, 0.622], ["O", 0.4834, 0.8855, 0.9101], ["Ge", 0.7169, 0.8339, 0.8405], ["N", 0.2558, 0.9069, 0.9323], ["Ge", 0.1565, 0.0, 0.7167], ["O", 0.1325, 0.7129, 0.8867], ["Ge", 0.4482, 0.8344, 0.6653], ["O", 0.6372, 0.6717, 0.8243], ["N", 0.7046, 0.1068, 0.8769], ["Ge", 0.265, 0.9505, 0.8456], ["Ge", 0.6453, 0.4372, 0.6649], ["O", 0.9783, 0.8851, 0.7272], ["N", 0.5168, 0.8649, 0.6999], ["O", 0.8322, 0.3053, 0.6315], ["O", 0.3142, 0.6685, 0.6061], ["Ge", 0.3798, 0.8395, 0.9395], ["Ge", 0.2147, 0.9059, 0.6682], ["O", 0.2432, 0.4612, 0.8624], ["Ge", 0.1935, 0.0471, 0.7854], ["N", 0.8074, 0.5435, 0.8212], ["Ge", 0.0134, 0.3451, 0.6354], ["O", 0.078, 0.2824, 0.6069], ["O", 0.6861, 0.3158, 0.9625], ["O", 0.2425, 0.0572, 0.8214], ["O", 0.1497, 0.8068, 0.6071], ["N", 0.6853, 0.8195, 0.7598], ["O", 0.6979, 0.6548, 0.9236], ["O", 0.9185, 0.1641, 0.8385], ["Ge", 0.9745, 0.1546, 0.7667], ["O", 0.906, 0.913, 0.8402], ["Ge", 0.7326, 0.2316, 0.787], ["O", 0.1731, 0.3193, 0.9641], ["Ge", 0.3972, 0.0872, 0.9393], ["Ge", 0.6821, 0.1183, 0.626], ["O", 0.8874, 0.6778, 0.9641]]}, "definitions": "The barrier for holes is the channel's valence edge less the insulator's, and that for electrons is the insulator's conduction edge less the channel's. By our own rule, the glass's valence edge passes over one filled level for every 20 anions, which in oxides usually puts it 0.2 to 0.7 eV under the highest, and with nitrogen can put it further. Its conduction edge passes over up to as many empty levels that are spread over fewer than ten atoms.", "notes_on_the_results": {"why_null": "Most of this design's stacks have no gap, so charge can cross their interfaces and pin the line-up. The mean barriers are left null, as are those of each stack with no gap."}, "run_times": ["r²SCAN and HSE06 on the channel's crystal (4 atoms): 11 s on 16 vCPUs (Intel Xeon).", "melt, quench and vibrations of the glass with PET-MAD, 6 runs (118 atoms): 2,355 to 3,164 s each on 4 vCPUs (AMD EPYC, Intel Xeon).", "r²SCAN relaxation of the glass in the DFT code, 6 runs (118 atoms): 177 to 550 s each on 16 vCPUs (AMD EPYC, Intel Xeon).", "levels of the glass in the DFT code, once with HSE06 and twice with dielectric-dependent PBE0, 6 runs (118 atoms): 454 to 1,623 s each on 16 vCPUs (AMD EPYC, Intel Xeon).", "melt and quench of the insulator on the channel with PET-MAD, 10 runs (300 atoms): 573 to 1,973 s each on 16 vCPUs (AMD EPYC, Intel Xeon).", "r²SCAN relaxation of the stack in the DFT code, 10 runs (390 atoms): 451 to 2,076 s each on 16 vCPUs (AMD EPYC, Intel Xeon)."]}